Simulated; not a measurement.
{"formula": "Pd2SbTe2", "space_group": "C2/m", "property": "optical response and colour of a metal", "method": {"name": "r²SCAN", "program": "dft", "known_error": "In our tests on 21 metals, its reflectance near 633 nm missed the measured one by 4 percentage points in the median, but by 19 to 28 in copper, TiN and AuAl₂, and in an earlier test by 38 in VN."}, "notes": ["The spectrum is that of independent particles, without local fields or spin–orbit coupling. The free electrons' damping isn't calculated, but taken as 0.1 eV. The transitions between bands are smeared by 0.1 eV, and their lifetimes, which would smooth peaks and dips, are left out.", "A reflectance is a flat surface's at normal incidence, and the colour is that of its mirror reflection in daylight. They and ε are means over polarisations. The film is free-standing and has that mean ε, and the sunlight is AM1.5G. The sphere is far smaller than the wavelength, and a value for a range is a mean over photon energy.", "The lowest plasmon is taken as the first energy at which ε₁ rises through zero with an ε₂ under 2, or under 5 if that zero is sharp. The strongest peak of energy loss can lie far higher. Over 8 eV ε₁ often grazes zero, so the plasmon can be many eV wide, and another zero could have counted. Its energy hasn't been tested against measurement."], "caution": "The crystal's structure or ground state is in some doubt; see the notes after the results.", "values": {"unscreened_plasma_energy_of_free_electrons_eV": 5.71, "least_unscreened_plasma_energy_over_polarisations_eV": 4.05, "polarisation_of_plasmon_and_onset": "in the direction in which the crystal conducts best", "lowest_plasmon_eV": 16.71, "interband_onset_eV": null, "reflectance_percent": {"450 nm": 64, "550 nm": 67, "633 nm": 68, "650 nm": 68}, "permittivity_at_633_nm": {"ε1": -13, "ε2": 21}, "interband_ε2": {"0.5 eV": 64, "0.75 eV": 50, "1 eV": 39, "1.25 eV": 36, "1.5 eV": 31, "2 eV": 20, "3 eV": 9.4, "5 eV": 5.1}, "plasmonic_quality_−ε1/ε2_at_633_nm": 0.63, "colour_CIELAB": {"L*": 85, "a*": 0, "b*": 2, "C*": 2}, "sunlight_absorbed_by_an_opaque_piece_percent": 31, "daylight_through_a_10_nm_film_percent": 23, "width_of_hyperbolic_range_eV": 0.0, "absorption_of_a_small_sphere_in_water_um2_per_um3": {"400 to 700 nm": 15, "700 to 1350 nm": 3.7}, "mean_interband_ε2_from_800_to_2500_nm": 43}, "structure": {"cell": {"a": 7.582, "b": 3.964, "c": 8.239, "beta": 110.7}, "sites": [["Pd", "4i", 0.3751, 0, 0.1725], ["Sb", "2a", 0, 0, 0], ["Te", "4i", 0.2492, 0, 0.6516]], "relaxed_in": "r²SCAN", "starting_structure": "a calculated one from the Alexandria database"}, "ground_state": {"method": "r²SCAN", "program": "dft", "energy_above_hull_meV_per_atom": 111, "magnetic_order": "none"}, "notes_on_the_results": {"notes": ["The free electrons' plasma energy is 5.71 eV (6.7 along b, 6.1 along c and 4.1 perpendicular to the bc plane). The plasmon is given for light polarised in the direction in which the crystal conducts best. That polarisation's ε₁ first rises through zero at 8.54 eV, but with an ε₂ of 2.7 that is too damped to count as a plasmon. With such a loss a zero counts only if its width is under a fifth of its energy, and this one's width is 5.08 eV. The lowest zero that is sharp, or has little loss, is the plasmon at 16.71 eV.", "For light polarised in the direction in which the crystal conducts best, the ε₂ of the transitions between bands is already over 1 at 0.3 eV, the lowest energy that is looked at, so no onset is given. A clear window, in which it stays under 1 just above the plasmon, is looked for only where the plasmon lies under 5 eV.", "At 633 nm, by axis, ε is −20 + 22i at 5° from c, −17 + 21i along b and −2.7 + 19i nearly perpendicular to the bc plane. Depending on the polarisation, the reflectance runs from 56 to 75%, a contrast of 19 points.", "The absorption of a small sphere of it in water has no strong, clear peak between 0.5 and 5 eV, but rises to 89 μm² per μm³ by 5 eV. The sphere's plasmon needs ε₁ near −3.5 and a small ε₂.", "From 4.01 eV to 5.87 eV, ε₁ is negative for one polarisation and positive for another, and that is the widest of several such stretches. But to count as hyperbolic it has to be larger in size than ε₂ in both, and no such range is 0.05 eV wide. Within that stretch it comes nearest at 5.28 eV, where ε is −2.9 + 4.0i perpendicular to the ab plane and 2.3 + 7.2i along a.", "The remaining notes are on the crystal's structure and ground state.", "The crystal lies 111 meV per atom above another structure of this formula, one built by analogy with a form of Ni₂SbTe₂, in space group P6_3/mmc."]}, "run_times": {"this_property": ["r²SCAN single point with independent-particle optics (5 atoms, 540 k-points, 87 bands, k·p interpolation between the k-points): 2.8 min on 4 vCPUs (Intel Xeon)."]}}